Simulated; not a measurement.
{"formula": "Li2SnP6O18", "space_group": "P1", "property": "orbital make-up of the electronic states", "method": {"name": "r²SCAN, with Löwdin's projections of the states", "program": "our DFT code", "known_error": "In our tests on 61 crystals, our DFT code and VASP agreed within 0.05 eV on a centre and 1 point on a share nine times in ten, but another choice of orbitals often changes a share by 10 to 60% of itself, and typically moves a centre by 0.1 eV, or by 0.3 for an early metal's d and 0.7 for a metal's p."}, "notes": ["Our DFT code projects the states on free atoms' orbitals, made orthogonal by Löwdin's method, and our own script averages over energy, so counts and shares are approximate.", "A shell's centre is the mean energy of the middle 80% of its filled states, over all its element's atoms, and its marks are the means around their 10% and 90% points. Its count includes its share of the bonds, so a formally empty shell has one too.", "What a shell has below the lowest energy that is counted, as in the 2s bands of N, O and F, is left out, so its count can be short.", "Energies are from the valence-band top, and states are counted down to −12 eV, or −17 for Sn 5s. A shell may have gaps between its marks, so its centre is a mean and needn't be a level. Weight in a distant band can pull a mark far out, and the centre too.", "The shares of the highest filled and the lowest empty state are means over any states that are degenerate with them. Those within 0.3 eV can differ, since a flatter band nearby can outweigh that state.", "The rest of the states lies in shells that aren't named, such as most elements' outer s, or in no orbital, as between the atoms. At the lowest empty state it is so large that the named shells are a poor description. Most metals' empty p shells aren't projected on, so their neighbours' counts and shares take in part of that weight.", "These states are calculated without spin–orbit coupling, which would split Sn 5p.", "The remaining notes are on the crystal's structure and ground state.", "The gap in r²SCAN is typically 20 to 30% too narrow, by our tests."], "values": {"filled_shells": {"Sn 5s": {"electrons_per_atom": 0.6, "centre_eV": -8.69, "lower_mark_eV": -10.8, "upper_mark_eV": -5.0}, "Sn 5p": {"electrons_per_atom": 0.9, "centre_eV": -6.02, "lower_mark_eV": -8.1, "upper_mark_eV": -2.7}, "P 3p": {"electrons_per_atom": 1.2, "centre_eV": -5.75, "lower_mark_eV": -9.9, "upper_mark_eV": -1.7}, "O 2p": {"electrons_per_atom": 5.0, "centre_eV": -3.02, "lower_mark_eV": -7.7, "upper_mark_eV": -0.6}}, "shares_within_0.3_eV_of_the_valence_band_top_percent": {"O 2p": 95, "P 3p": 3, "the rest": 3}, "shares_within_0.3_eV_of_the_conduction_band_bottom_percent": {"Sn 5s": 44, "O 2p": 16, "P 3p": 6, "the rest": 34}, "shares_of_the_highest_filled_state_percent": {"O 2p": 96, "P 3p": 2, "the rest": 2}, "shares_of_the_lowest_empty_state_percent": {"Sn 5s": 40, "O 2p": 14, "P 3p": 5, "the rest": 41}}, "structure": {"cell": {"a": 7.168, "b": 7.49, "c": 7.531, "alpha": 89.32, "beta": 73.93, "gamma": 67.85}, "sites": [["Li", "1a", 0, 0, 0], ["Li", "1a", 0.1812, 0.8263, 0.2679], ["Sn", "1a", 0.4885, 0.3992, 0.6551], ["P", "1a", 0.0489, 0.5637, 0.0115], ["P", "1a", 0.3566, 0.8744, 0.6376], ["P", "1a", 0.443, 0.1201, 0.3525], ["P", "1a", 0.6567, 0.5307, 1.0035], ["P", "1a", 0.7458, 0.9386, 0.5451], ["P", "1a", 0.8877, 0.3122, 0.2468], ["O", "1a", 0.0033, 0.4579, 0.1938], ["O", "1a", 0.0306, 0.1069, 0.2234], ["O", "1a", 0.0622, 0.7465, 0.0634], ["O", "1a", 0.2059, 0.0104, 0.7985], ["O", "1a", 0.2362, 0.4172, 0.8694], ["O", "1a", 0.3371, 0.9719, 0.449], ["O", "1a", 0.3423, 0.6797, 0.6158], ["O", "1a", 0.3556, 0.3015, 0.4903], ["O", "1a", 0.4372, 0.1403, 0.1622], ["O", "1a", 0.4732, 0.6667, 0.1449], ["O", "1a", 0.5977, 0.8241, 0.6287], ["O", "1a", 0.6348, 0.4683, 0.8244], ["O", "1a", 0.6665, 0.1203, 0.6792], ["O", "1a", 0.6811, 0.0038, 0.3599], ["O", "1a", 0.7304, 0.3998, 0.4327], ["O", "1a", 0.7703, 0.3328, 0.0886], ["O", "1a", 0.8455, 0.6065, 0.9433], ["O", "1a", 0.9693, 0.8126, 0.4976]], "relaxed_in": "r²SCAN", "starting_structure": "a calculated one from the Alexandria database"}, "ground_state": {"method": "r²SCAN", "program": "our DFT code", "energy_above_hull_meV_per_atom": 33, "magnetic_order": "none"}, "run_times": {"this_property": ["Our DFT code, r²SCAN single point with density of states (27 atoms, 4×4×4 k-mesh, 576-point k-mesh for the density of states): 3.4 min on 16 vCPUs (Intel Xeon)."]}}